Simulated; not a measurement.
{"formula": "LiCaGaF6", "space_group": "P-31c", "property": "effective masses", "method": {"name": "r²SCAN without spin–orbit coupling or phonons, as the bare bands' conductivity masses, averaged over each edge's carriers at 300 K", "program": "The DFT code and BoltzTraP2 26.3.1", "known_error": "We have no test on bands as narrow as its holes', whose masses depend strongly on the functional, and whose real carriers often hop as small polarons, while in our tests the electrons' masses of 12 semiconductors were 8% off HSE06's."}, "notes": ["A carrier's mass is the harmonic mean over directions.", "The distance to the next band is the least at one k-point, among the states within 0.1 eV of the edge.", "Coordinates of k are in the reciprocal axes of the conventional cell.", "The remaining notes are on the crystal's structure and ground state.", "The gap of a halide in r²SCAN is typically 25 to 35% too narrow, by our tests."], "structure": {"cell": {"a": 5.065, "c": 9.771}, "sites": [["Li", "2c", "1/3", "2/3", 0.25], ["Ca", "2b", 0, 0, 0], ["Ga", "2d", "2/3", "1/3", 0.25], ["F", "12i", 0.017, 0.3665, 0.6407]], "relaxed_in": "r²SCAN", "starting_structure": "a calculated one from the Materials Project"}, "values": {"electron_mass_mₑ": 0.63, "electron_masses_by_direction_mₑ": {"in the ab plane": 0.63, "along c": 0.62}, "electron_density_of_states_mass_mₑ": 0.62, "effective_density_of_conduction_states_at_300_K_per_cm3": 1.2e+19, "conduction_bottom_at": "Γ", "distance_to_the_next_conduction_band_eV": 1.17, "hole_mass_mₑ": 23, "hole_masses_by_direction_mₑ": {"in the ab plane": 34, "along c": 14}, "hole_density_of_states_mass_mₑ": 35, "effective_density_of_valence_states_at_300_K_per_cm3": 5.2e+21, "valence_top_at": "near k = (0.25, 0.17, 0.07)", "distance_to_the_next_valence_band_eV": 0.0}, "ground_state": {"method": "r²SCAN", "program": "dft", "energy_above_hull_meV_per_atom": 0, "magnetic_order": "none"}, "run_times": {"this_property": ["r²SCAN single point with band energies, 3 runs (18 atoms, 48 k-points): from 9 s (bands at 1 k-point) to 13 s (bands at 29 k-points) on 4 vCPUs (AMD EPYC), summing to 32 s.", "r²SCAN single point with band energies, 3 runs (18 atoms, 48 k-points): from 8 s (bands at 150 k-points) to 19 s (bands at 320 k-points) on 16 vCPUs (AMD EPYC), summing to 36 s.", "BoltzTraP2, band interpolation and Boltzmann transport (18 atoms, 15 bands, 179 irreducible k-points): 8 s on 4 vCPUs (AMD EPYC).", "Together these used 12 vCPU-minutes."]}}